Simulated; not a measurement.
{"step": "CHCCHCC* → CCCHCC* + H*", "face": "CoAl(110)", "about": "Part of a network of reactions for the thermal atomic layer deposition of CoAl on itself. The slab was cut from the crystal at rev-vdW-DF2's lattice (a = 2.839 Å), and is 6.2 Å thick, with its lowest 50% of atoms held and Al and Co outermost. It's the face that NiAl and RhAl have lowest in rev-vdW-DF2, and its surface energy is 5% above that of CoAl's own lowest, (210), at the middle of the film's range of chemical potentials. In rev-vdW-DF2's tests of this slab with Cl, CO and an adatom, a finer k-mesh than the energies' moved an energy of adsorption by up to 0.02 eV (0.8%), a wider cell (where the site was the same) by 0.006 eV (0.3%), and more held layers by 0.04 eV (1.9%), where the percentages are of those energies' mean size. The clean slab has no moment in rev-vdW-DF2, but r²SCAN+rVV10 has a magnetic state that is 41 meV an atom lower, which isn't used.", "method": "Plane-wave PAW DFT in our DFT code. rev-vdW-DF2 made the structures and vibrations, from starts that learned potentials proposed, and r²SCAN+rVV10, optB88-vdW and RPBE are single points on those structures. optB88-vdW is close kin to rev-vdW-DF2, so their agreement shows little, and RPBE has no dispersion, so it binds large fragments too weakly. A star marks what is adsorbed. Each fragment is alone in its cell on a clean face, where a film that grows is crowded and rough. Energies are electronic, with no zero-point energy unless they say so. The slab is Al32Co32, with its lowest 32 atoms held, in a cell of 0.91 nm² by 22.5 Å, with a dipole correction. Its k-mesh is 2×2 shifted for structures and 3×3 shifted for energies, which are extrapolated from a Gaussian smearing of 0.2 eV. Each energy had a search for lower electronic states. rev-vdW-DF2's also tested for a magnet, and the other methods have spin only where it found one. Wavenumbers are with the slab held still, so by the reduced mass the stretch of a bond to one of its atoms is too low, by up to about half where that atom is much the lighter. Reactants and products are each at their lowest found, and apart, from runs that aren't among those timed here. Atoms count as bonded within 1.22 times the sum of their covalent radii plus 0.1 Å, and hollows of different stacking aren't told apart.", "search": "The learned potential PET-MAD began 18 scans and 40 guesses with the bonds half made, and refined the lowest, which it also tried at 24 other places. Another learned potential climbed from 32 copies of the lowest tops. DFT tried 3 of the lowest paths, and a lower one may exist. Moves between sites and conformers are taken to be faster than the step. One calculator jumped between all these structures, which is the likely cause of any warning on its trajectory's energy.", "known_errors": ["Against 15 barriers of small molecules on Ru, Rh, Ir and NiAl, derived from measurements (three are those of functionals that match molecular beams, one of them RPBE), the mean absolute error was 0.41 eV (46% of the mean size) in rev-vdW-DF2, 0.50 (55%) in r²SCAN+rVV10, 0.35 (39%) in optB88-vdW and 0.16 (18%) in RPBE. On average rev-vdW-DF2 put the 7 from the gas 0.56 eV (77%) too low, the 5 splittings on the surface 0.29 eV (31%) too low and the 3 recombinations 0.28 eV (22%) too high. In rev-vdW-DF2, 29 differences between them of over 0.2 eV (0.87 on average) were 58% off, and 86% had the right sign. So rev-vdW-DF2 missed our pass mark (0.2 eV and 25%, with differences under 50% off and 85% right in sign). RPBE met it. Trends between faces are barely tested. No measured case had a halogen, a precursor or a large ligand, or was on Mo or a silicide.", "A random 162 steps were searched again on PET-MAD alone, about three times as hard and from another seed. In rev-vdW-DF2 its top was over 0.1 eV lower (about 14% of a typical barrier) in 24, and that much higher in 11. Only 10 of the lower ones were converged saddles that lead to the products, and those were at most 0.5 eV lower.", "As a test of the program alone, VASP made r²SCAN+rVV10 single points on the same structures for 1099 steps of smaller fragments without spin. Its barriers differed from our DFT code's by a mean 0.004 eV (0.6% of their mean size), and by at most 0.03."], "outcome": "The top is a saddle that was converged on DFT's forces, with a negative curvature along its mode. DFT relaxations from its two sides gave the structures before and after it. Those could stop at 0.05 eV/Å, so either may be a shelf and no true minimum.", "top_above_the_reactants_eV": {"rev-vdW-DF2": 1.04, "r²SCAN+rVV10": 1.13, "optB88-vdW": 1.06, "RPBE": 1.09, "range": "0.09 eV, 8% of their mean size (0.09 eV without RPBE)"}, "reaction_energy_eV": {"rev-vdW-DF2": 0.23, "r²SCAN+rVV10": 0.2, "optB88-vdW": 0.27, "RPBE": 0.28, "range": "0.08 eV, 33% of their mean size (0.07 eV without RPBE)", "signs": "agree"}, "rates": {"about": "By transition-state theory, at kT/h over the highest in free energy of the top and the two sides, with no tunnelling, diffusion or count of equivalent paths. Where two fragments meet, a constant is per site, and is to be multiplied by both coverages. The adsorbate's atoms vibrate harmonically on a rigid slab, with imaginary modes and those under 50 cm⁻¹ raised to that, which understates the entropy of what is loosely bound.", "°C": [200, 300, 400], "forward": {"rev-vdW-DF2_zero_point_change_to_the_top_eV": -0.15, "rev-vdW-DF2_prefactor_over_the_top_at_300_°C_per_s": "1.4e+13", "log10_rate_constant_per_s": {"rev-vdW-DF2": [3.6, 5.3, 6.6], "r²SCAN+rVV10": [2.6, 4.5, 5.9], "optB88-vdW": [3.4, 5.2, 6.4], "RPBE": [3.0, 4.8, 6.1], "range": [1.0, 0.8, 0.7], "range_without_RPBE": [1.0, 0.8, 0.7]}}, "backward": {"rev-vdW-DF2_zero_point_change_to_the_top_eV": -0.01, "rev-vdW-DF2_prefactor_over_the_top_at_300_°C_per_s": "4.6e+12", "log10_rate_constant_per_s": {"rev-vdW-DF2": [4.1, 5.7, 6.7], "r²SCAN+rVV10": [2.8, 4.5, 5.8], "optB88-vdW": [4.4, 5.9, 6.9], "RPBE": [4.1, 5.6, 6.7], "range": [1.6, 1.4, 1.1], "range_without_RPBE": [1.6, 1.4, 1.1]}}}, "in_rev-vdW-DF2": {"apart": {"CHCCHCC*": "C to 1 Al and 2 Co (×2); C to 1 Al and 1 Co (×2); C to 1 Al", "CCCHCC*": "C to 2 Al and 2 Co; C to 1 Al and 1 Co (×2); C to 1 Al and 2 Co", "H*": "H to 2 Co"}, "along_the_path": {"before": {"eV_against_the_top_on_the_structures_mesh": -1.04, "parting_C6–H7_Å": 1.1, "bonded": "C to 1 Al and 2 Co (×2); C to 1 Al and 1 Co (×2); C to 1 Al"}, "top": {"eV_against_the_top_on_the_structures_mesh": 0.0, "parting_C6–H7_Å": 1.6, "bonded": "C to 1 Al and 2 Co (×2); C to 1 Al and 1 Co (×2); C to 1 Al; H to 1 Co"}, "after": {"eV_against_the_top_on_the_structures_mesh": -0.62, "parting_C6–H7_Å": 2.93, "bonded": "C to 1 Al and 2 Co (×2); C to 1 Al and 1 Co (×2); C to 1 Al; H to 1 Al and 2 Co"}}, "at_the_top": {"bonds_to_the_slab_Å": {"C1–Co(s)": [1.84, 2.07], "C1–Al(s)": [2.12], "C2–Co(s)": [2.13], "C2–Al(s)": [2.25], "C3–Al(s)": [2.5], "C5–Co(s)": [1.92], "C5–Al(s)": [2.29], "C6–Co(s)": [2.0, 2.03], "C6–Al(s)": [2.02], "H7–Co(s)": [1.52]}, "own_bonds_Å": {"C1–C2": 1.31, "C2–C3": 1.45, "C3–H4": 1.1, "C3–C5": 1.38, "C5–C6": 1.39}, "bader_charge_e": -2.31, "bader_charges_e": {"C1": -0.57, "C2": -0.53, "C3": -0.03, "H4": 0.08, "C5": -0.43, "C6": -0.78, "H7": -0.05}, "work_function_eV": {"clean": 5.0, "with_it": 4.74}, "d_band_centre_of_the_bonded_atoms_when_clean_eV": -0.72, "largest_move_of_a_slab_atom_Å": 0.26, "wavenumbers_cm-1": "778i 161 240 288 303 321 344 402 433 458 494 529 640 722 905 1014 1236 1522 1690 1827 3031", "structure_Å": "C1 0.00 0.00 1.20; C2 0.11 1.24 1.59; C3 -0.18 2.52 2.20; H4 0.34 2.82 3.12; C5 -1.04 3.37 1.53; C6 -1.46 4.67 1.28; H7 -0.19 5.63 1.40; Al(s) -1.31 1.00 -0.14; Co(s) 1.32 0.89 -0.12; Co(s) -0.24 -1.30 -0.08; Al(s) 0.59 3.22 -0.08; Co(s) -1.92 3.33 -0.18; Al(s) -2.90 5.64 0.24; Co(s) -0.33 5.55 -0.11"}}, "run_times": ["a search for a fragment's poses with the learned potential PET-MAD (71 atoms): 473 s on 16 vCPUs (AMD EPYC).", "a search for a step's saddles with the learned potential PET-MAD (71 atoms): 635 s on 16 vCPUs (AMD EPYC).", "rev-vdW-DF2 search for a saddle and its ends in our DFT code, with the learned potential PET-MAD choosing the steps, 2 runs (71 atoms): 204 to 271 s each on 16 vCPUs (AMD EPYC).", "rev-vdW-DF2 relaxation of a slab in our DFT code (64 atoms): 17 s on 16 vCPUs (AMD EPYC).", "rev-vdW-DF2 single point on a slab in our DFT code, with a search for lower electronic states, 3 runs (64 to 71 atoms): 11 to 413 s each on 16 vCPUs (AMD EPYC).", "r²SCAN+rVV10 single point on a slab in our DFT code, with a search for lower electronic states, 2 runs (64 to 71 atoms): 62 to 125 s each on 16 vCPUs (AMD EPYC).", "optB88-vdW single point on a slab in our DFT code, with a search for lower electronic states, 2 runs (64 to 71 atoms): 23 to 30 s each on 16 vCPUs (AMD EPYC).", "RPBE single point on a slab in our DFT code, with a search for lower electronic states, 2 runs (64 to 71 atoms): 15 to 18 s each on 16 vCPUs (AMD EPYC).", "searches for saddles and their ends with a learned potential, and not DFT (71 atoms): 16 s on one shared H100.", "rev-vdW-DF2 force constants of an adsorbate by finite differences in our DFT code, 2 runs (71 atoms): 171 to 272 s each on 16 vCPUs (AMD EPYC)."]}